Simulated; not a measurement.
{"formula": "Lu4Zr3O12", "space_group": "P-1", "property": "shifts of the vibrations at Γ with pressure", "method": {"name": "harmonic modes at Γ, from force constants by perturbation theory in r²SCAN, in cells with 2% less and more volume, with the shape and atoms relaxed", "program": "The DFT code, with our own scripts for the modes and their slopes", "known_error": "In our tests on 14 insulators without moments, half of 62 measured slopes, all under 10 cm⁻¹ per GPa, were met within 0.4, and nine in ten within 1.1."}, "notes": ["A Grüneisen parameter is −d ln ν/d ln V, and a slope is that times the frequency over the bulk modulus, both at zero pressure and 0 K.", "In our tests, two codes' Grüneisen parameters differed by up to 0.15 for lines above 170 cm⁻¹, and mostly by up to 0.4 for those from 90 to 150, and none under 90 was compared. For a line near 90 cm⁻¹ that pressure softens fast, they were −5.9 and −4.4.", "Polar modes are taken at their transverse frequencies.", "The cell's angles change too, so the axes' changes needn't add up to the volume's.", "The remaining notes are on the crystal's structure and ground state.", "The gap in r²SCAN is typically 20 to 30% too narrow, by our tests."], "structure": {"cell": {"a": 6.267, "b": 6.287, "c": 6.432, "alpha": 99.78, "beta": 98.94, "gamma": 99.42}, "sites": [["Lu", "2i", 0.307, 0.1355, 0.6108], ["Lu", "2i", 0.3892, 0.6984, 0.865], ["Zr", "1a", 0, 0, 0], ["Zr", "2i", 0.1498, 0.6048, 0.3257], ["O", "2i", 0.0335, 0.6767, 0.8922], ["O", "2i", 0.0814, 0.9207, 0.3111], ["O", "2i", 0.1736, 0.4278, 0.5738], ["O", "2i", 0.3162, 0.0706, 0.9404], ["O", "2i", 0.4153, 0.5804, 0.1783], ["O", "2i", 0.416, 0.8132, 0.5683]], "relaxed_in": "r²SCAN", "starting_structure": "a calculated one from the Materials Project"}, "values": {"highest_mode_slope_cm-1_per_GPa": 4.0, "highest_mode_gruneisen_parameter": 0.97, "least_gruneisen_parameter_of_modes_from_50_cm-1": -0.6, "modes": [{"frequency_cm-1": 100, "symmetry": "Ag", "allowed_in": "Raman", "gruneisen_parameter": 1.5, "slope_cm-1_per_GPa": 0.9, "kinetic_energy_and_motion": "Lu 90%"}, {"frequency_cm-1": 100, "symmetry": "Au", "allowed_in": "infrared", "gruneisen_parameter": -0.6, "slope_cm-1_per_GPa": -0.3, "kinetic_energy_and_motion": "Lu 58%, Zr 21%, O 21%"}, {"frequency_cm-1": 103, "symmetry": "Ag", "allowed_in": "Raman", "gruneisen_parameter": 0.9, "slope_cm-1_per_GPa": 0.5, "kinetic_energy_and_motion": "Lu 71%, Zr 23%"}, {"frequency_cm-1": 106, "symmetry": "Au", "allowed_in": "infrared", "gruneisen_parameter": 0.2, "slope_cm-1_per_GPa": 0.1, "kinetic_energy_and_motion": "Lu 65%, O 26%"}, {"frequency_cm-1": 117, "symmetry": "Ag", "allowed_in": "Raman", "gruneisen_parameter": 2.1, "slope_cm-1_per_GPa": 1.4, "kinetic_energy_and_motion": "Lu 90%"}, {"frequency_cm-1": 122, "symmetry": "Ag", "allowed_in": "Raman", "gruneisen_parameter": 1.3, "slope_cm-1_per_GPa": 0.9, "kinetic_energy_and_motion": "Lu 90%"}, {"frequency_cm-1": 124, "symmetry": "Au", "allowed_in": "infrared", "gruneisen_parameter": 1.9, "slope_cm-1_per_GPa": 1.3, "kinetic_energy_and_motion": "Lu 54%, Zr 37%"}, {"frequency_cm-1": 138, "symmetry": "Au", "allowed_in": "infrared", "gruneisen_parameter": 0.6, "slope_cm-1_per_GPa": 0.5, "kinetic_energy_and_motion": "Lu 54%, O 34%"}, {"frequency_cm-1": 151, "symmetry": "Ag", "allowed_in": "Raman", "gruneisen_parameter": 1.3, "slope_cm-1_per_GPa": 1.1, "kinetic_energy_and_motion": "Lu 85%"}, {"frequency_cm-1": 161, "symmetry": "Ag", "allowed_in": "Raman", "gruneisen_parameter": 1.5, "slope_cm-1_per_GPa": 1.4, "kinetic_energy_and_motion": "Lu 81%, Zr 15%"}, {"frequency_cm-1": 168, "symmetry": "Au", "allowed_in": "infrared", "gruneisen_parameter": 1.0, "slope_cm-1_per_GPa": 0.9, "kinetic_energy_and_motion": "Zr 63%, Lu 30%"}, {"frequency_cm-1": 173, "symmetry": "Ag", "allowed_in": "Raman", "gruneisen_parameter": 1.06, "slope_cm-1_per_GPa": 1.1, "kinetic_energy_and_motion": "Zr 39%, Lu 39%, O 21%"}, {"frequency_cm-1": 178, "symmetry": "Au", "allowed_in": "infrared", "gruneisen_parameter": 0.89, "slope_cm-1_per_GPa": 0.9, "kinetic_energy_and_motion": "Lu 47%, Zr 44%"}, {"frequency_cm-1": 186, "symmetry": "Au", "allowed_in": "infrared", "gruneisen_parameter": 1.76, "slope_cm-1_per_GPa": 1.9, "kinetic_energy_and_motion": "O 53%, Lu 30%, Zr 17%"}, {"frequency_cm-1": 199, "symmetry": "Au", "allowed_in": "infrared", "gruneisen_parameter": 1.04, "slope_cm-1_per_GPa": 1.2, "kinetic_energy_and_motion": "Zr 57%, Lu 22%, O 21%"}, {"frequency_cm-1": 218, "symmetry": "Au", "allowed_in": "infrared", "gruneisen_parameter": 1.11, "slope_cm-1_per_GPa": 1.4, "kinetic_energy_and_motion": "Zr 48%, O 37%"}, {"frequency_cm-1": 221, "symmetry": "Ag", "allowed_in": "Raman", "gruneisen_parameter": 1.34, "slope_cm-1_per_GPa": 1.7, "kinetic_energy_and_motion": "Zr 55%, O 25%, Lu 20%"}, {"frequency_cm-1": 250, "symmetry": "Ag", "allowed_in": "Raman", "gruneisen_parameter": 1.12, "slope_cm-1_per_GPa": 1.6, "kinetic_energy_and_motion": "Zr 63%, O 27%"}, {"frequency_cm-1": 259, "symmetry": "Au", "allowed_in": "infrared", "gruneisen_parameter": 1.59, "slope_cm-1_per_GPa": 2.4, "kinetic_energy_and_motion": "O 58%, Zr 32%; stretches Lu–O"}, {"frequency_cm-1": 276, "symmetry": "Au", "allowed_in": "infrared", "gruneisen_parameter": 1.8, "slope_cm-1_per_GPa": 2.9, "kinetic_energy_and_motion": "Zr 46%, O 43%"}, {"frequency_cm-1": 286, "symmetry": "Ag", "allowed_in": "Raman", "gruneisen_parameter": 1.67, "slope_cm-1_per_GPa": 2.8, "kinetic_energy_and_motion": "O 86%; stretches Lu–O"}, {"frequency_cm-1": 288, "symmetry": "Au", "allowed_in": "infrared", "gruneisen_parameter": 1.11, "slope_cm-1_per_GPa": 1.8, "kinetic_energy_and_motion": "Zr 53%, O 40%"}, {"frequency_cm-1": 293, "symmetry": "Ag", "allowed_in": "Raman", "gruneisen_parameter": 1.63, "slope_cm-1_per_GPa": 2.8, "kinetic_energy_and_motion": "O 88%; stretches Lu–O"}, {"frequency_cm-1": 320, "symmetry": "Ag", "allowed_in": "Raman", "gruneisen_parameter": 1.75, "slope_cm-1_per_GPa": 3.2, "kinetic_energy_and_motion": "O 79%, Zr 17%"}, {"frequency_cm-1": 329, "symmetry": "Ag", "allowed_in": "Raman", "gruneisen_parameter": 1.33, "slope_cm-1_per_GPa": 2.5, "kinetic_energy_and_motion": "O 91%; stretches Lu–O"}, {"frequency_cm-1": 336, "symmetry": "Au", "allowed_in": "infrared", "gruneisen_parameter": 1.53, "slope_cm-1_per_GPa": 3.0, "kinetic_energy_and_motion": "O 85%; stretches Lu–O"}, {"frequency_cm-1": 342, "symmetry": "Au", "allowed_in": "infrared", "gruneisen_parameter": 2.06, "slope_cm-1_per_GPa": 4.0, "kinetic_energy_and_motion": "O 91%; stretches Lu–O"}, {"frequency_cm-1": 346, "symmetry": "Ag", "allowed_in": "Raman", "gruneisen_parameter": 1.17, "slope_cm-1_per_GPa": 2.3, "kinetic_energy_and_motion": "O 93%; stretches Lu–O"}, {"frequency_cm-1": 357, "symmetry": "Au", "allowed_in": "infrared", "gruneisen_parameter": 1.69, "slope_cm-1_per_GPa": 3.5, "kinetic_energy_and_motion": "O 83%, Zr 16%"}, {"frequency_cm-1": 366, "symmetry": "Au", "allowed_in": "infrared", "gruneisen_parameter": 2.35, "slope_cm-1_per_GPa": 5.0, "kinetic_energy_and_motion": "O 93%; stretches Lu–O"}, {"frequency_cm-1": 383, "symmetry": "Au", "allowed_in": "infrared", "gruneisen_parameter": 1.29, "slope_cm-1_per_GPa": 2.9, "kinetic_energy_and_motion": "O 82%, Zr 17%; stretches Lu–O"}, {"frequency_cm-1": 383, "symmetry": "Ag", "allowed_in": "Raman", "gruneisen_parameter": 1.44, "slope_cm-1_per_GPa": 3.2, "kinetic_energy_and_motion": "O 94%; stretches Lu–O"}, {"frequency_cm-1": 385, "symmetry": "Au", "allowed_in": "infrared", "gruneisen_parameter": 1.28, "slope_cm-1_per_GPa": 2.8, "kinetic_energy_and_motion": "O 88%; stretches Zr–O"}, {"frequency_cm-1": 395, "symmetry": "Ag", "allowed_in": "Raman", "gruneisen_parameter": 1.36, "slope_cm-1_per_GPa": 3.1, "kinetic_energy_and_motion": "O 91%"}, {"frequency_cm-1": 412, "symmetry": "Ag", "allowed_in": "Raman", "gruneisen_parameter": 1.24, "slope_cm-1_per_GPa": 3.0, "kinetic_energy_and_motion": "O 97%; stretches Lu–O"}, {"frequency_cm-1": 413, "symmetry": "Au", "allowed_in": "infrared", "gruneisen_parameter": 1.62, "slope_cm-1_per_GPa": 3.9, "kinetic_energy_and_motion": "O 94%; stretches Lu–O"}, {"frequency_cm-1": 426, "symmetry": "Au", "allowed_in": "infrared", "gruneisen_parameter": 1.18, "slope_cm-1_per_GPa": 2.9, "kinetic_energy_and_motion": "O 97%"}, {"frequency_cm-1": 430, "symmetry": "Au", "allowed_in": "infrared", "gruneisen_parameter": 1.16, "slope_cm-1_per_GPa": 2.9, "kinetic_energy_and_motion": "O 92%; stretches Lu–O and Zr–O"}, {"frequency_cm-1": 432, "symmetry": "Ag", "allowed_in": "Raman", "gruneisen_parameter": 1.25, "slope_cm-1_per_GPa": 3.1, "kinetic_energy_and_motion": "O 98%; stretches Lu–O"}, {"frequency_cm-1": 451, "symmetry": "Ag", "allowed_in": "Raman", "gruneisen_parameter": 1.17, "slope_cm-1_per_GPa": 3.0, "kinetic_energy_and_motion": "O 99%; stretches Lu–O"}, {"frequency_cm-1": 488, "symmetry": "Ag", "allowed_in": "Raman", "gruneisen_parameter": 1.42, "slope_cm-1_per_GPa": 4.0, "kinetic_energy_and_motion": "O 94%; stretches Zr–O"}, {"frequency_cm-1": 495, "symmetry": "Ag", "allowed_in": "Raman", "gruneisen_parameter": 1.25, "slope_cm-1_per_GPa": 3.5, "kinetic_energy_and_motion": "O 97%; stretches Lu–O and Zr–O"}, {"frequency_cm-1": 505, "symmetry": "Au", "allowed_in": "infrared", "gruneisen_parameter": 1.64, "slope_cm-1_per_GPa": 4.8, "kinetic_energy_and_motion": "O 98%; stretches Zr–O and Lu–O"}, {"frequency_cm-1": 521, "symmetry": "Ag", "allowed_in": "Raman", "gruneisen_parameter": 2.08, "slope_cm-1_per_GPa": 6.2, "kinetic_energy_and_motion": "O 100%; stretches Zr–O and Lu–O"}, {"frequency_cm-1": 527, "symmetry": "Au", "allowed_in": "infrared", "gruneisen_parameter": 1.54, "slope_cm-1_per_GPa": 4.7, "kinetic_energy_and_motion": "O 98%; stretches Zr–O and Lu–O"}, {"frequency_cm-1": 540, "symmetry": "Ag", "allowed_in": "Raman", "gruneisen_parameter": 1.49, "slope_cm-1_per_GPa": 4.6, "kinetic_energy_and_motion": "O 98%; stretches Lu–O and Zr–O"}, {"frequency_cm-1": 541, "symmetry": "Au", "allowed_in": "infrared", "gruneisen_parameter": 1.29, "slope_cm-1_per_GPa": 4.0, "kinetic_energy_and_motion": "O 98%; stretches Zr–O and Lu–O"}, {"frequency_cm-1": 573, "symmetry": "Ag", "allowed_in": "Raman", "gruneisen_parameter": 1.49, "slope_cm-1_per_GPa": 4.9, "kinetic_energy_and_motion": "O 100%; stretches Zr–O"}, {"frequency_cm-1": 576, "symmetry": "Au", "allowed_in": "infrared", "gruneisen_parameter": 1.04, "slope_cm-1_per_GPa": 3.4, "kinetic_energy_and_motion": "O 97%; stretches Lu–O"}, {"frequency_cm-1": 588, "symmetry": "Au", "allowed_in": "infrared", "gruneisen_parameter": 1.22, "slope_cm-1_per_GPa": 4.1, "kinetic_energy_and_motion": "O 98%; stretches Lu–O"}, {"frequency_cm-1": 634, "symmetry": "Ag", "allowed_in": "Raman", "gruneisen_parameter": 1.23, "slope_cm-1_per_GPa": 4.5, "kinetic_energy_and_motion": "O 98%; stretches Lu–O"}, {"frequency_cm-1": 660, "symmetry": "Au", "allowed_in": "infrared", "gruneisen_parameter": 0.79, "slope_cm-1_per_GPa": 3.0, "kinetic_energy_and_motion": "O 98%; stretches Zr–O"}, {"frequency_cm-1": 680, "symmetry": "Ag", "allowed_in": "Raman", "gruneisen_parameter": 1.02, "slope_cm-1_per_GPa": 4.0, "kinetic_energy_and_motion": "O 98%; stretches Zr–O and Lu–O"}, {"frequency_cm-1": 724, "symmetry": "Ag", "allowed_in": "Raman", "gruneisen_parameter": 0.97, "slope_cm-1_per_GPa": 4.0, "kinetic_energy_and_motion": "O 99%; stretches Zr–O"}], "bulk_modulus_GPa": 174, "percent_change_of_axes_for_1_percent_of_volume": {"a": 0.24, "b": 0.26, "c": 0.5}}, "ground_state": {"method": "r²SCAN", "program": "dft", "energy_above_hull_meV_per_atom": 0, "magnetic_order": "none"}, "notes_on_the_results": {"notes": ["A separate calculation of its harmonic spectrum, by frozen waves, found no imaginary mode at its own wavevectors."]}, "run_times": {"this_property": ["r²SCAN relaxation in a fixed cell, 11 runs (19 atoms, 180 k-points): from 33 s (3 steps) to 53 s (5 steps) on 16 vCPUs (AMD EPYC), summing to 7.7 min.", "r²SCAN DFPT Γ-point phonons with their ground state, 3 runs (19 atoms, 48 k-points): 39 to 64 s each on 16 vCPUs, summing to 2.6 min.", "Together these used 2.7 vCPU-hours."]}}